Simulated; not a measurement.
{"series": "Core levels after adsorption of Si2Cl6 on bare silicides and aluminides", "what_changes": "the compound", "about": "These values are gathered from the members' own records, and the series may have further members that aren't given here. A pair of members is compared in the methods that have both. The methods disagree on it if two put it in opposite orders, each by more than any stated margin, and it's otherwise too close to tell if one is within that margin. Signs are counted likewise. A percentage is null where the mean size is within the margin. Agreement between methods doesn't show that they're right.", "quantities": [{"quantity": "Si 2p3/2 binding energy from the Fermi level, in eV", "methods_and_checks": ["Plane-wave PAW DFT in VASP 6.6.1, as the difference of total energies with and without a core hole, corrected on a surface for the hole's periodic images. Each functional takes the same structure, which r²SCAN+rVV10 in our DFT code relaxed, mostly from a learned potential's proposal. Each element's binding energies are tied to one measured line, so the functionals' agreement on their size shows little, and it's their changes between members that test them. The runs have a frozen core, and on our test molecules r²SCAN's 2p shifts of Al, Si, P and S were on average 6 to 7% larger than all-electron PySCF's, by up to 0.6 eV, and some metals' were off by as large a share or more. A small shift whose initial- and final-state parts nearly cancel can be off by a larger one. A member with unlike atoms of an element gives the sort that its note names. Unless the quantity names an element, that atom can be of another element from one member to the next, as the one that binds comes first. Outside metals each face has its own zero, its vacuum level, so a change of binding energy between faces includes that of their potentials, and spectra wouldn't show it as it stands. Members can differ in their site and coverage, and their own records have the known errors."], "members": [{"member": "bare C54-TiSi₂(001)", "note": "2p3/2 of Si in Si2Cl6, bonded to 3 Cl and Si, and to Si of the surface; its own record has a doubt; its sort is unchecked against measurements", "r²SCAN": 101.31, "RPBE": 101.24, "PBEsol": 101.27}, {"member": "bare NiSi(010), in the setting Pnma, whose b is the shortest axis", "note": "2p3/2 of Si in Si2Cl6, bonded to 3 Cl and Si; its sort is unchecked against measurements", "r²SCAN": 103.14, "RPBE": 102.9, "PBEsol": 102.88}, {"member": "bare RuAl(110)", "note": "2p3/2 of Si in Si2Cl6, bonded to 3 Cl and Si; its sort is unchecked against measurements", "r²SCAN": 102.75, "RPBE": 102.51, "PBEsol": 102.52}], "agreement": {"margin": 0.1, "all methods": {"on_each_member's_sign": {"agree": 3, "disagree": 0}, "on_each_pair's_order": {"agree": 3, "disagree": 0}}, "RPBE against r²SCAN": {"on_each_member's_sign": {"agree": 3, "disagree": 0}, "on_each_pair's_order": {"agree": 3, "disagree": 0}, "mean_difference": -0.183, "mean_absolute_difference_as_percent_of_the_mean_size": 0.2, "mean_absolute_difference_in_changes_between_members_as_percent_of_their_mean_size": 9.3}, "PBEsol against r²SCAN": {"on_each_member's_sign": {"agree": 3, "disagree": 0}, "on_each_pair's_order": {"agree": 3, "disagree": 0}, "mean_difference": -0.177, "mean_absolute_difference_as_percent_of_the_mean_size": 0.2, "mean_absolute_difference_in_changes_between_members_as_percent_of_their_mean_size": 12.0}}}, {"quantity": "shift from free Si2Cl6's Si bonded to 3 Cl and Si, in eV", "methods_and_checks": ["Plane-wave PAW DFT in VASP 6.6.1, as the difference of total energies with and without a core hole, corrected on a surface for the hole's periodic images. Each functional takes the same structure, which r²SCAN+rVV10 in our DFT code relaxed, mostly from a learned potential's proposal. Each element's binding energies are tied to one measured line, so the functionals' agreement on their size shows little, and it's their changes between members that test them. The runs have a frozen core, and on our test molecules r²SCAN's 2p shifts of Al, Si, P and S were on average 6 to 7% larger than all-electron PySCF's, by up to 0.6 eV, and some metals' were off by as large a share or more. A small shift whose initial- and final-state parts nearly cancel can be off by a larger one. A member with unlike atoms of an element gives the sort that its note names. Unless the quantity names an element, that atom can be of another element from one member to the next, as the one that binds comes first. Outside metals each face has its own zero, its vacuum level, so a change of binding energy between faces includes that of their potentials, and spectra wouldn't show it as it stands. Members can differ in their site and coverage, and their own records have the known errors."], "members": [{"member": "bare C54-TiSi₂(001)", "note": "2p3/2 of Si in Si2Cl6, bonded to 3 Cl and Si, and to Si of the surface; counted from free Si2Cl6's Si bonded to 3 Cl and Si; its own record has a doubt; its sort is unchecked against measurements", "r²SCAN": -4.11, "RPBE": -4.05, "PBEsol": -3.94}, {"member": "bare NiSi(010), in the setting Pnma, whose b is the shortest axis", "note": "2p3/2 of Si in Si2Cl6, bonded to 3 Cl and Si; counted from free Si2Cl6's Si bonded to 3 Cl and Si; its sort is unchecked against measurements", "r²SCAN": -1.33, "RPBE": -1.52, "PBEsol": -1.44}, {"member": "bare RuAl(110)", "note": "2p3/2 of Si in Si2Cl6, bonded to 3 Cl and Si; counted from free Si2Cl6's Si bonded to 3 Cl and Si; its sort is unchecked against measurements", "r²SCAN": -1.69, "RPBE": -1.86, "PBEsol": -1.74}], "agreement": {"margin": 0.1, "all methods": {"on_each_member's_sign": {"agree": 3, "disagree": 0}, "on_each_pair's_order": {"agree": 3, "disagree": 0}}, "RPBE against r²SCAN": {"on_each_member's_sign": {"agree": 3, "disagree": 0}, "on_each_pair's_order": {"agree": 3, "disagree": 0}, "mean_difference": -0.1, "mean_absolute_difference_as_percent_of_the_mean_size": 5.9, "mean_absolute_difference_in_changes_between_members_as_percent_of_their_mean_size": 9.0}, "PBEsol against r²SCAN": {"on_each_member's_sign": {"agree": 3, "disagree": 0}, "on_each_pair's_order": {"agree": 3, "disagree": 0}, "mean_difference": 0.00333, "mean_absolute_difference_as_percent_of_the_mean_size": 4.6, "mean_absolute_difference_in_changes_between_members_as_percent_of_their_mean_size": 10.1}}}, {"quantity": "Cl 2p3/2 binding energy from the Fermi level, in eV", "methods_and_checks": ["Plane-wave PAW DFT in VASP 6.6.1, as the difference of total energies with and without a core hole, corrected on a surface for the hole's periodic images. Each functional takes the same structure, which r²SCAN+rVV10 in our DFT code relaxed, mostly from a learned potential's proposal. Each element's binding energies are tied to one measured line, so the functionals' agreement on their size shows little, and it's their changes between members that test them. The runs have a frozen core, and on our test molecules r²SCAN's 2p shifts of Al, Si, P and S were on average 6 to 7% larger than all-electron PySCF's, by up to 0.6 eV, and some metals' were off by as large a share or more. A small shift whose initial- and final-state parts nearly cancel can be off by a larger one. A member with unlike atoms of an element gives the sort that its note names. Unless the quantity names an element, that atom can be of another element from one member to the next, as the one that binds comes first. Outside metals each face has its own zero, its vacuum level, so a change of binding energy between faces includes that of their potentials, and spectra wouldn't show it as it stands. Members can differ in their site and coverage, and their own records have the known errors."], "members": [{"member": "bare C54-TiSi₂(001)", "note": "2p3/2 of Cl in Si2Cl6, bonded to Si, and to Ti of the surface; the mean of 2 at 198.90 and 1 at 199.97 in r²SCAN; its own record has a doubt; its sort is unchecked against measurements", "r²SCAN": 199.25, "RPBE": 199.2, "PBEsol": 199.24}, {"member": "bare NiSi(010), in the setting Pnma, whose b is the shortest axis", "note": "2p3/2 of Cl in Si2Cl6, bonded to Si, and to Ni of the surface; its sort is unchecked against measurements", "r²SCAN": 200.48, "RPBE": 200.38, "PBEsol": 200.35}, {"member": "bare RuAl(110)", "note": "2p3/2 of Cl in Si2Cl6, bonded to Si, and to Ru of the surface; its sort is unchecked against measurements", "r²SCAN": 200.61, "RPBE": 200.49, "PBEsol": 200.48}], "agreement": {"margin": 0.1, "all methods": {"on_each_member's_sign": {"agree": 3, "disagree": 0}, "on_each_pair's_order": {"agree": 3, "disagree": 0}}, "RPBE against r²SCAN": {"on_each_member's_sign": {"agree": 3, "disagree": 0}, "on_each_pair's_order": {"agree": 3, "disagree": 0}, "mean_difference": -0.09, "mean_absolute_difference_as_percent_of_the_mean_size": 0.0, "mean_absolute_difference_in_changes_between_members_as_percent_of_their_mean_size": 5.1}, "PBEsol against r²SCAN": {"on_each_member's_sign": {"agree": 3, "disagree": 0}, "on_each_pair's_order": {"agree": 3, "disagree": 0}, "mean_difference": -0.09, "mean_absolute_difference_as_percent_of_the_mean_size": 0.0, "mean_absolute_difference_in_changes_between_members_as_percent_of_their_mean_size": 8.8}}}, {"quantity": "shift from free Si2Cl6's Cl bonded to Si, in eV", "methods_and_checks": ["Plane-wave PAW DFT in VASP 6.6.1, as the difference of total energies with and without a core hole, corrected on a surface for the hole's periodic images. Each functional takes the same structure, which r²SCAN+rVV10 in our DFT code relaxed, mostly from a learned potential's proposal. Each element's binding energies are tied to one measured line, so the functionals' agreement on their size shows little, and it's their changes between members that test them. The runs have a frozen core, and on our test molecules r²SCAN's 2p shifts of Al, Si, P and S were on average 6 to 7% larger than all-electron PySCF's, by up to 0.6 eV, and some metals' were off by as large a share or more. A small shift whose initial- and final-state parts nearly cancel can be off by a larger one. A member with unlike atoms of an element gives the sort that its note names. Unless the quantity names an element, that atom can be of another element from one member to the next, as the one that binds comes first. Outside metals each face has its own zero, its vacuum level, so a change of binding energy between faces includes that of their potentials, and spectra wouldn't show it as it stands. Members can differ in their site and coverage, and their own records have the known errors."], "members": [{"member": "bare C54-TiSi₂(001)", "note": "2p3/2 of Cl in Si2Cl6, bonded to Si, and to Ti of the surface; the mean of 2 at -3.80 and 1 at -2.73 in r²SCAN; counted from free Si2Cl6's Cl bonded to Si; its own record has a doubt; its sort is unchecked against measurements", "r²SCAN": -3.44, "RPBE": -3.47, "PBEsol": -3.34}, {"member": "bare NiSi(010), in the setting Pnma, whose b is the shortest axis", "note": "2p3/2 of Cl in Si2Cl6, bonded to Si, and to Ni of the surface; counted from free Si2Cl6's Cl bonded to Si; its sort is unchecked against measurements", "r²SCAN": -1.26, "RPBE": -1.42, "PBEsol": -1.34}, {"member": "bare RuAl(110)", "note": "2p3/2 of Cl in Si2Cl6, bonded to Si, and to Ru of the surface; counted from free Si2Cl6's Cl bonded to Si; its sort is unchecked against measurements", "r²SCAN": -1.11, "RPBE": -1.26, "PBEsol": -1.14}], "agreement": {"margin": 0.1, "all methods": {"on_each_member's_sign": {"agree": 3, "disagree": 0}, "on_each_pair's_order": {"agree": 3, "disagree": 0}}, "RPBE against r²SCAN": {"on_each_member's_sign": {"agree": 3, "disagree": 0}, "on_each_pair's_order": {"agree": 3, "disagree": 0}, "mean_difference": -0.113, "mean_absolute_difference_as_percent_of_the_mean_size": 5.9, "mean_absolute_difference_in_changes_between_members_as_percent_of_their_mean_size": 5.6}, "PBEsol against r²SCAN": {"on_each_member's_sign": {"agree": 3, "disagree": 0}, "on_each_pair's_order": {"agree": 3, "disagree": 0}, "mean_difference": -0.00333, "mean_absolute_difference_as_percent_of_the_mean_size": 3.6, "mean_absolute_difference_in_changes_between_members_as_percent_of_their_mean_size": 7.7}}}, {"quantity": "shift from the substrate's own line, of a surface atom that the species has changed, in eV", "methods_and_checks": ["Plane-wave PAW DFT in VASP 6.6.1, as the difference of total energies with and without a core hole, corrected on a surface for the hole's periodic images. Each functional takes the same structure, which r²SCAN+rVV10 in our DFT code relaxed, mostly from a learned potential's proposal. Each element's binding energies are tied to one measured line, so the functionals' agreement on their size shows little, and it's their changes between members that test them. The runs have a frozen core, and on our test molecules r²SCAN's 2p shifts of Al, Si, P and S were on average 6 to 7% larger than all-electron PySCF's, by up to 0.6 eV, and some metals' were off by as large a share or more. A small shift whose initial- and final-state parts nearly cancel can be off by a larger one. A member with unlike atoms of an element gives the sort that its note names. Unless the quantity names an element, that atom can be of another element from one member to the next, as the one that binds comes first. Outside metals each face has its own zero, its vacuum level, so a change of binding energy between faces includes that of their potentials, and spectra wouldn't show it as it stands. Members can differ in their site and coverage, and their own records have the known errors."], "members": [{"member": "bare C54-TiSi₂(001)", "note": "2p3/2 of surface Ti bonded to 8 Si, and to Cl of the species; its own record has a doubt; its sort is unchecked against measurements", "r²SCAN": 0.59, "RPBE": 0.54, "PBEsol": 0.54}, {"member": "bare NiSi(010), in the setting Pnma, whose b is the shortest axis", "note": "2p3/2 of surface Ni bonded to 4 Si, and to Cl of the species; its sort is unchecked against measurements", "r²SCAN": -0.87, "RPBE": -0.85, "PBEsol": -0.83}, {"member": "bare RuAl(110)", "note": "3d5/2 of surface Ru bonded to 6 Al and 4 Ru, and to Cl of the species; its sort is unchecked against measurements", "r²SCAN": 0.02, "RPBE": 0.01, "PBEsol": 0.03}], "agreement": {"margin": 0.1, "all methods": {"on_each_member's_sign": {"agree": 2, "disagree": 0, "too_close_to_tell": 1}, "on_each_pair's_order": {"agree": 3, "disagree": 0}}, "RPBE against r²SCAN": {"on_each_member's_sign": {"agree": 2, "disagree": 0, "too_close_to_tell": 1}, "on_each_pair's_order": {"agree": 3, "disagree": 0}, "mean_difference": -0.0133, "mean_absolute_difference_as_percent_of_the_mean_size": 5.4, "mean_absolute_difference_in_changes_between_members_as_percent_of_their_mean_size": 4.8}, "PBEsol against r²SCAN": {"on_each_member's_sign": {"agree": 2, "disagree": 0, "too_close_to_tell": 1}, "on_each_pair's_order": {"agree": 3, "disagree": 0}, "mean_difference": 0.0, "mean_absolute_difference_as_percent_of_the_mean_size": 6.8, "mean_absolute_difference_in_changes_between_members_as_percent_of_their_mean_size": 6.2}}}]}